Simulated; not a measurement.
{"formula": "ScTi", "space_group": "Amm2", "property": "magnetic ordering temperature, exchange couplings and magnons", "method": {"name": "r²SCAN linear response, with a classical Monte Carlo", "program": "The DFT code and UppASD 6.0.2"}, "notes": ["The spins are turned slightly, with all the electrons free to relax, and the energy is mapped on E = −Σ J e·e over pairs of unit vectors, so a positive J favours parallel spins.", "The model leaves out anisotropy, which can hold a collinear order against a small gain.", "The Curie–Weiss temperature is much rougher than an ordering temperature, and can have the wrong sign where couplings compete.", "A coupling's neighbours are the number of such pairs that an atom of its first site has, on average.", "An element's sites are numbered as they come in the structure.", "The remaining notes are on the crystal's structure and ground state.", "r²SCAN can give a metal moments that are too large, or that the real one lacks, and can choose the wrong order."], "caution": "Some of these results are doubtful; see the notes after them.", "structure": {"cell": {"a": 4.883, "b": 15.685, "c": 5.465}, "sites": [["Sc", "2a", 0, 0, 0], ["Sc", "4d", 0, 0.1966, 0.037], ["Sc", "4e", 0.5, 0.1898, 0.6772], ["Ti", "2b", 0.5, 0, 0.6722], ["Ti", "4d", 0, 0.0911, 0.5058], ["Ti", "4e", 0.5, 0.0926, 0.2032]], "relaxed_in": "r²SCAN", "starting_structure": "a calculated one from the Open Quantum Materials Database"}, "values": {"curie_temperature_K": null, "mean_field_temperature_K": null, "curie_weiss_temperature_K": -91, "model_keeps_the_order": false, "magnon_bandwidth_meV": null, "mean_spins_with_what_they_induce_μB": {"Ti1": 0.94, "Ti2": 0.75, "Ti3": 1.18}, "chief_couplings": [{"pair": "Ti2–Ti2", "distance_Å": 2.86, "neighbours": 1, "spins": "parallel", "J_meV": -1.5}, {"pair": "Ti2–Ti2", "distance_Å": 4.88, "neighbours": 2, "spins": "parallel", "J_meV": 11.4}, {"pair": "Ti3–Ti3", "distance_Å": 2.91, "neighbours": 1, "spins": "parallel", "J_meV": -15.1}, {"pair": "Ti3–Ti3", "distance_Å": 4.88, "neighbours": 2, "spins": "parallel", "J_meV": 19.8}, {"pair": "Ti1–Ti3", "distance_Å": 2.95, "neighbours": 2, "spins": "opposed", "J_meV": -26.2}, {"pair": "Ti1–Ti3", "distance_Å": 3.25, "neighbours": 2, "spins": "opposed", "J_meV": -31.8}, {"pair": "Ti2–Ti3", "distance_Å": 2.95, "neighbours": 2, "spins": "opposed", "J_meV": -5.7}, {"pair": "Ti2–Ti3", "distance_Å": 5.63, "neighbours": 2, "spins": "opposed", "J_meV": 6.9}, {"pair": "Ti1–Ti2", "distance_Å": 2.97, "neighbours": 4, "spins": "parallel", "J_meV": -10.4}, {"pair": "Ti1–Ti1", "distance_Å": 4.88, "neighbours": 2, "spins": "parallel", "J_meV": 17.2}]}, "ground_state": {"method": "r²SCAN", "program": "dft", "energy_above_hull_meV_per_atom": 80, "magnetic_order": "ferrimagnetic", "kind_of_order_is_decided_in_this_method": false}, "notes_on_the_results": {"notes": ["In this calculation it is a metal.", "All of one atom's couplings add up to: Ti1 +108, Ti2 +28.1, Ti3 +118 meV. In such a sum each counts as positive where it favours this order. The model fades them out between 12 and 24 Å, and each sum is of the faded ones, though the chief couplings are given whole. Couplings that aren't listed change these sums markedly. In the model, parallel spins lie 52 meV per spin above this order, with the structure held.", "Cooled in UppASD, the model ends in a spiral or canted state, 8.3 meV per spin below this order. That gain is 17.2% of the cooled state's energy. In that state the Ti1–Ti2 pairs at 2.97 Å that are parallel in this order have a mean cosine of −0.96, and the Ti2–Ti3 pairs at 5.63 Å that are opposed in this order have a mean cosine of +0.96.", "In a classical Monte Carlo (UppASD) the cooled state orders at 301 K, against 491 K in mean field. Since that state isn't the collinear order that was calculated, neither of its temperatures is given as a value. Couplings from small turns may not hold so far from the calculated order, so they suggest only that turning some spins would lower it. Moments this small change their size as they turn, which the model leaves out, so the temperatures may be wrong by a factor of two or more.", "The response is on a k-mesh of 600 points, with a smearing of 0.1 eV.", "A metal's distant couplings converge slowly. In our test on 142 metals of up to 16 atoms, by the force theorem, a k-mesh 1.5 times as fine, with the couplings faded out by 36 Å, changed the mean-field temperature by a median 1%. It changed those stiffnesses and magnon speeds that we would give as values by a median 3%, and one in ten by over 14%, and it reversed the order's stability against small turns in 9 of the metals."]}, "run_times": {"this_property": ["r²SCAN single point (10 atoms, 80 k-points, spin-polarised, light settings): 37 s on 4 vCPUs (Intel Xeon).", "r²SCAN single point with exchange couplings (10 atoms, 600 k-points, spin-polarised): 10 min on 60 vCPUs (Intel Xeon).", "UppASD, classical Heisenberg Monte Carlo temperature scan with the model's ground state (5 spins and 3,397 couplings per cell, supercells of some thousands of spins): 23 min on 4 vCPUs (AMD EPYC).", "Together these used 12 vCPU-hours."]}}